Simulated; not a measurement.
{"step": "Al(CH3CH(CH2)CH3)3* → Al(CH3CH(CH2)CH3)2* + CH3CH(CH2)CH3*", "covered_by": "Al*, 31 in the cell, or 15.3 a nm²", "abbreviations": {"CH3CH(CH2)CH3": "isobutyl, C4H9"}, "face": "Al₃Sc(111)", "about": "Part of a network of reactions for the thermal atomic layer deposition of Al3Sc on itself. The slab was cut from the crystal at rev-vdW-DF2's lattice (a = 4.094 Å), and is 7.3 Å thick, with its lowest 50% of atoms held and Al and Sc outermost. In rev-vdW-DF2 it had the lowest surface energy of 9 endings of 5 low-index faces that aren't polar, each in its smallest cell, at chemical potentials midway between those of the film's equilibria with its two neighbouring solids. In rev-vdW-DF2's tests of this slab with Cl, CO and an adatom, a finer k-mesh than the energies' moved an energy of adsorption by up to 0.03 eV (2.3%), a wider cell (where the site was the same) by 0.04 eV (2.8%), and more held layers by 0.11 eV (7.6%), where the percentages are of those energies' mean size.", "method": "Plane-wave PAW DFT in our DFT code. rev-vdW-DF2 made the structures and vibrations, from starts that learned potentials proposed, and r²SCAN+rVV10, optB88-vdW and RPBE are single points on those structures. optB88-vdW is close kin to rev-vdW-DF2, so their agreement shows little. RPBE has no dispersion, so it binds large fragments too weakly, to the slab and to each other. A star marks what is adsorbed. Energies are electronic, with no zero-point energy unless they say so. PET-MAD ran with D3 dispersion. The slab is Al84Sc28, with its lowest 56 atoms held, in a cell of 2.03 nm² by 30 Å, with a dipole correction. Its k-mesh is 2×2 shifted for structures and 2×2 shifted for energies, which are extrapolated from a Gaussian smearing of 0.2 eV. Each energy had a search for lower electronic states. rev-vdW-DF2's also tested for a magnet, and the other methods have spin only where it found one. In a bond or a structure the slab's atoms are marked (s) and the layer's (l), and z is from the slab's highest atom under the layer alone. Atoms count as bonded within 1.22 times the sum of their covalent radii plus 0.1 Å, and hollows of different stacking aren't told apart. Wavenumbers are with the slab held still, so by the reduced mass the stretch of a bond to one of its atoms is too low, by up to about half where that atom is much the lighter. The layer is held still too, so the stretch of a heavy atom's bond to one of its light atoms can be several times too low. The layer serves as the surface. Its atoms stay near their places in the lowest arrangement found in which all touch the slab, and none of the slab's moves by over about 1.8 Å. Each energy is taken against that layer alone. Whatever the equation names is added to the whole layer. Whether such a layer would form, or last at a process's temperature, isn't tested here. Each reactant and product is at its lowest found, in a cell of its own with the whole layer.", "the_layer_alone_in_rev-vdW-DF2": {"copies_by_their_bonds": {"Al to 2 Al and 1 Sc": 12, "Al to 2 Al": 6, "Al to 1 Al": 6, "Al to 1 Al and 1 Sc": 6, "Al to 1 Sc": 1}, "contacts_of_bonding_length_between_copies": {"Al–Al": 93}}, "search": "The learned potential PET-MAD began 18 scans and 40 guesses with the bonds half made, and refined the lowest. DFT tried 4 of its lowest paths, and a lower one may exist. Moves between sites are taken to be faster than the step.", "known_errors": ["Against 15 barriers of small molecules on Ru, Rh, Ir and NiAl, derived from measurements (three are those of functionals that match molecular beams, one of them RPBE), the mean absolute error was 0.41 eV (46% of the mean size) in rev-vdW-DF2, 0.50 (55%) in r²SCAN+rVV10, 0.35 (39%) in optB88-vdW and 0.16 (18%) in RPBE. On average rev-vdW-DF2 put the 7 from the gas 0.56 eV (77%) too low, the 5 splittings on the surface 0.29 eV (31%) too low and the 3 recombinations 0.28 eV (22%) too high. In rev-vdW-DF2, 29 differences between them of over 0.2 eV (0.87 on average) were 58% off, and 86% had the right sign. So rev-vdW-DF2 missed our pass mark (0.2 eV and 25%, with differences under 50% off and 85% right in sign). RPBE met it. Trends between faces are barely tested. No measured case had a halogen, a precursor or a large ligand, or was on Mo or a silicide.", "In all 26 whole reactions that were checked against tabulated enthalpies (of metal halides, carbonyls and RuO₄), all four methods put the way from the gaseous precursor to the film too far uphill, by a mean 1.6 to 1.9 eV a molecule (47% to 57% of the mean size). Their spread doesn't show this error, and how it's shared among the steps is unknown.", "That check is of clean faces. Among spectators only two values were checked, water's binding among O on Ru and CO's barrier to burning among O on Rh (with 0.44 of a layer, against the measured 0.5), and the mean absolute error was 0.18 eV (20% of the mean size) in rev-vdW-DF2, 0.33 (37%) in r²SCAN+rVV10, 0.18 (21%) in optB88-vdW and 0.27 (30%) in RPBE. These are too few for a pass.", "A lower arrangement may exist. A fragment that is no step's reactant has seldom had such a start.", "Of 161 random states and tops on covered faces, a search twice as long from another seed found one lower by over 0.1 eV for 29 (18%), by 1.12 eV at most, and only a higher one for 25. It found one for 1 of the 2 that had none.", "In 14 random cases with no spin in the narrower cells, VASP's r²SCAN+rVV10 gave the saddles' heights over their two ends within 0.008 eV of this program's on average (1.0% of their mean size), and 0.04 eV at worst."], "outcome": "On the lowest proposed path DFT found no saddle, and its start relaxed straight to the products. The top is no stationary point: DFT relaxed it with its reacting coordinates held where PET-MAD's path was highest, and with springs on any other bond within the adsorbate that was about to part.", "top_above_the_reactants_eV": {"covered": {"rev-vdW-DF2": -0.09, "r²SCAN+rVV10": -0.03, "optB88-vdW": -0.15, "RPBE": 0.02, "range": "0.17 eV, of values near zero (0.12 eV without RPBE)"}, "clean": {"rev-vdW-DF2": 0.26, "r²SCAN+rVV10": 0.24, "optB88-vdW": 0.3, "RPBE": 0.31}}, "top_above_the_free_molecule_eV": {"covered": {"rev-vdW-DF2": -1.34, "r²SCAN+rVV10": -1.21, "optB88-vdW": -1.59, "RPBE": 0.29, "range": "1.88 eV, 170% of their mean size (0.38 eV without RPBE)", "signs": "differ, but only by RPBE's"}, "clean": {"rev-vdW-DF2": -1.31, "r²SCAN+rVV10": -1.35, "optB88-vdW": -1.39, "RPBE": 0.68}}, "rates": {"about": "By transition-state theory, at kT/h over the highest in free energy of the top and the two sides, with no tunnelling, diffusion or count of equivalent paths. Where two fragments meet, a constant is per site, and is to be multiplied by both coverages. The adsorbate's atoms vibrate harmonically on a rigid slab, with imaginary modes and those under 50 cm⁻¹ raised to that, which understates the entropy of what is loosely bound. They leave out the layer's own vibrations and the entropy of its arrangements. The products apart have no energy here, so no rise to them is counted.", "°C": [200, 300, 400], "forward": {"rev-vdW-DF2_zero_point_change_to_the_top_eV": 0.0, "rev-vdW-DF2_prefactor_over_the_top_at_300_°C_per_s": "1.4e+12", "log10_rate_constant_per_s": {"rev-vdW-DF2": [13.0, 13.0, 12.9], "r²SCAN+rVV10": [12.5, 12.4, 12.4], "optB88-vdW": [13.0, 13.1, 13.1], "RPBE": [12.0, 12.0, 12.0], "range": [1.0, 1.1, 1.1], "range_without_RPBE": [0.5, 0.7, 0.7]}}, "from_the_gas": {"about": "Of an ideal gas that is trapped at every collision, and then either leaves or takes this step, on 15 sites a nm².", "collisions_per_site_and_s_at_10_Pa": [5700.0, 5200.0, 4800.0], "log10_chance_per_collision": {"rev-vdW-DF2": [0.0, 0.0, 0.0], "r²SCAN+rVV10": [0.0, 0.0, 0.0], "optB88-vdW": [0.0, 0.0, 0.0], "RPBE": [-10.3, -9.6, -9.1], "range": [10.3, 9.6, 9.1], "range_without_RPBE": [0.0, 0.0, 0.0]}}}, "in_rev-vdW-DF2": {"apart": {"Al(CH3CH(CH2)CH3)3*": "Al to 2 Al; C to 1 Al"}, "along_the_path": {"top": {"eV_against_the_top_on_the_structures_mesh": 0.0, "parting_Al1–C15_Å": 2.4, "bonded": "Al to 2 Al; C to 1 Al"}, "after": {"eV_against_the_top_on_the_structures_mesh": -0.15, "parting_Al1–C15_Å": 3.45, "bonded": "Al to 1 Al; C to 1 Al"}}, "at_the_top": {"bonds_to_the_slab_Å": {"Al1–Al(l)": [2.67, 3.05], "C15–Al(l)": [2.08]}, "own_bonds_Å": {"Al1–C2": 2.01, "C2–C5": 1.54, "C5–C7": 1.53, "C5–C11": 1.53, "Al1–C15": 2.4, "C15–C18": 1.54, "C18–C20": 1.53, "C18–C24": 1.53, "Al1–C28": 2.0, "C28–C31": 1.54, "C31–C33": 1.53, "C31–C37": 1.53}, "bader_charge_e": -0.32, "bader_charges_e": {"Al1": 1.96, "C2": -0.65, "C5": 0.09, "C7": 0.01, "C11": 0.02, "C15": -0.85, "C18": 0.08, "C20": 0.02, "C24": 0.01, "C28": -0.66, "C31": 0.09, "C33": 0.01, "C37": 0.02}, "work_function_eV": {"the_layer_alone": 4.22, "with_it": 3.97}, "wavenumbers_cm-1": "35 40 44 52 57 60 67 73 79 89 93 124 134 150 157 166 204 219 229 238 244 250 269 276 288 328 339 366 373 378 397 403 468 508 533 543 627 639 660 789 796 799 890 896 899 925 925 936 938 941 945 964 986 999 1008 1041 1053 1143 1146 1148 1155 1160 1163 1179 1185 1187 1292 1294 1295 1303 1317 1320 1342 1343 1348 1359 1360 1366 1375 1379 1392 1423 1426 1430 1434 1435 1436 1443 1445 1447 1449 1450 1452 2809 2864 2867 2887 2892 2904 2905 2906 2907 2913 2915 2916 2925 2927 2935 2959 2967 2972 2972 2975 2986 2988 2991 2994 2996 2997 3002", "structure_Å": "Al1 0.00 0.00 5.77; C2 1.00 -0.05 7.51; H3 0.68 0.85 8.07; H4 0.57 -0.90 8.06; C5 2.54 -0.15 7.56; H6 2.86 -0.02 8.61; C7 3.23 0.95 6.75; H8 2.92 1.95 7.09; H9 2.98 0.86 5.67; H10 4.32 0.89 6.84; C11 3.03 -1.54 7.12; H12 4.12 -1.62 7.20; H13 2.76 -1.74 6.07; H14 2.58 -2.33 7.74; C15 -0.18 2.38 5.58; H16 0.79 2.08 6.02; H17 0.14 3.36 5.15; C18 -1.19 2.71 6.70; H19 -1.41 1.78 7.27; C20 -0.59 3.71 7.69; H21 -0.38 4.67 7.18; H22 0.36 3.34 8.11; H23 -1.28 3.91 8.53; C24 -2.52 3.22 6.14; H25 -3.23 3.44 6.95; H26 -2.99 2.49 5.47; H27 -2.37 4.15 5.57; C28 -1.91 -0.61 5.82; H29 -2.57 0.21 6.14; H30 -2.24 -0.86 4.79; C31 -2.14 -1.84 6.71; H32 -1.88 -1.58 7.75; C33 -1.27 -3.02 6.29; H34 -1.44 -3.91 6.92; H35 -0.19 -2.78 6.33; H36 -1.50 -3.32 5.25; C37 -3.62 -2.25 6.69; H38 -3.81 -3.12 7.34; H39 -3.93 -2.52 5.67; H40 -4.27 -1.42 7.03; Al(l) 1.33 -1.03 3.70; Al(l) -0.69 2.02 3.60"}}, "notes": ["Where a top lies below the reactants or the products, the barrier is only the rise to the higher of those.", "In RPBE the reactant lies above the free molecule at this structure, so barriers and rates from that state mean little there."], "doubts": ["Some of these results are doubtful; see the notes after them."], "notes_on_the_results": {"doubts": ["Al(CH3CH(CH2)CH3)3* moves an atom of the slab or the layer by 0.94 Å, so it doesn't simply lie on the face as that was cut.", "In rev-vdW-DF2 2 of 4 starts of Al(CH3CH(CH2)CH3)3* didn't stay as they were. The lowest of those became Al(CH3CH(CH2)CH3)2* + CH3CH(CH2)CH3*, 0.31 eV below the given state, which may be short-lived.", "The top moves distant atoms of the slab or the layer by up to 0.78 Å, so its energy may include a change of the face itself."]}, "run_times": ["a search for a fragment's layers with the learned potential PET-MAD (147 atoms): 6,110 s on 16 vCPUs (AMD EPYC).", "anneals by molecular dynamics, and relaxations with a learned potential, and not DFT, 2 runs (143 to 144 atoms): 109 to 143 s each on one shared H100.", "relaxations with a learned potential, and not DFT, 2 runs (143 to 144 atoms): 2 s each on one shared H100.", "rev-vdW-DF2 relaxation of a slab in our DFT code, 8 runs (143 to 144 atoms): 79 to 552 s each on 16 vCPUs (AMD EPYC, Intel Xeon).", "rev-vdW-DF2 single point on a slab in our DFT code, with a search for lower electronic states, 4 runs (143 to 183 atoms): 38 to 552 s each on 16 vCPUs (AMD EPYC, Intel Xeon).", "a search for a fragment's poses with the learned potential PET-MAD (183 atoms): 2,895 s on 16 vCPUs (AMD EPYC).", "a search for a step's saddles with the learned potential PET-MAD, 2 runs (183 atoms): 2,082 to 2,788 s each on 16 vCPUs (AMD EPYC).", "rev-vdW-DF2 search for a saddle and its ends in our DFT code, with the learned potential PET-MAD choosing the steps (183 atoms): 4,547 s on 16 vCPUs (Intel Xeon).", "r²SCAN+rVV10 single point on a slab in our DFT code, with a search for lower electronic states, 2 runs (143 to 183 atoms): 131 to 144 s each on 16 vCPUs (AMD EPYC).", "optB88-vdW single point on a slab in our DFT code, with a search for lower electronic states, 2 runs (143 to 183 atoms): 77 to 146 s each on 16 vCPUs (AMD EPYC, Intel Xeon).", "RPBE single point on a slab in our DFT code, with a search for lower electronic states, 2 runs (143 to 183 atoms): 50 to 101 s each on 16 vCPUs (AMD EPYC, Intel Xeon).", "rev-vdW-DF2 force constants of an adsorbate by finite differences in our DFT code, 7 runs (183 atoms): 852 to 1,573 s each on 16 vCPUs (AMD EPYC, Intel Xeon)."]}